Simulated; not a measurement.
{"series": "Interstitial H at the dislocations of AlN", "what_changes": "the dislocation", "about": "These values are gathered from the members' own records, and the series may have further members that aren't given here. A pair of members is compared in the methods that have both. The methods disagree on it if two put it in opposite orders, each by more than any stated margin, and it's otherwise too close to tell if one is within that margin. Signs are counted likewise. A percentage is null where the mean size is within the margin. Agreement between methods doesn't show that they're right.", "quantities": [{"quantity": "the binding energy at the best place found, with the Fermi level at mid-gap unless a note says otherwise, in eV (positive for attraction)", "methods_and_checks": ["Plane-wave PAW DFT, on periodic arrays of dislocations 1 to 4 nm apart. r²SCAN relaxed the structures, and the other methods are single points. This kind of calculation missed its small check against measurements. In Si, r²SCAN binds neutral O 44% and neutral B 90% more strongly than measured, and neutral Au 53% more weakly, though measurements average over sites. A weaker check of sites, mostly against images of nitride alloys, passed with 9 of 10: in eight cases in GaN, AlN and diamond (four from one experiment) r²SCAN puts the solute on the observed side of the core, as its size alone would, and in GaN it picks the dislocation that gathers more Al, but not the one that gathers more Mg. Binding energies in other hosts, and the charge levels, are unchecked."], "members": [{"member": "perfect basal screw dislocation (shuffle set)", "note": "Its charge is +1 at the core and +1 in the perfect crystal.", "r²SCAN": 1.2, "HSE06": 1.2, "dielectric-dependent r²SCAN hybrid": 1.25}, {"member": "threading edge (a-type) dislocation (4 ring)", "note": "Its charge is +1 at the core and +1 in the perfect crystal. Its record lists doubts.", "r²SCAN": 2.21, "HSE06": 2.22, "dielectric-dependent r²SCAN hybrid": 2.24}, {"member": "threading screw (c-type) dislocation", "note": "Its charge is +1 at the core and +1 in the perfect crystal.", "r²SCAN": 2.38, "HSE06": 2.36, "dielectric-dependent r²SCAN hybrid": 2.4}, {"member": "threading mixed (a+c) dislocation", "note": "Its charge is +1 at the core and +1 in the perfect crystal. Its record lists doubts.", "r²SCAN": 2.26, "HSE06": 2.25, "dielectric-dependent r²SCAN hybrid": 2.27}], "agreement": {"margin": 0.03, "all methods": {"on_each_member's_sign": {"agree": 4, "disagree": 0}, "on_each_pair's_order": {"agree": 5, "disagree": 0, "too_close_to_tell": 1}}, "HSE06 against r²SCAN": {"on_each_member's_sign": {"agree": 4, "disagree": 0}, "on_each_pair's_order": {"agree": 5, "disagree": 0, "too_close_to_tell": 1}, "mean_difference": -0.005, "mean_absolute_difference_as_percent_of_the_mean_size": 0.5, "mean_absolute_difference_in_changes_between_members_as_percent_of_their_mean_size": 2.8}, "dielectric-dependent r²SCAN hybrid against r²SCAN": {"on_each_member's_sign": {"agree": 4, "disagree": 0}, "on_each_pair's_order": {"agree": 5, "disagree": 0, "too_close_to_tell": 1}, "mean_difference": 0.0275, "mean_absolute_difference_as_percent_of_the_mean_size": 1.4, "mean_absolute_difference_in_changes_between_members_as_percent_of_their_mean_size": 3.6}}}]}